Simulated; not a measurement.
{"formula": "YAgF4", "space_group": "Cmmm", "property": "electric field gradients and quadrupole couplings", "method": {"name": "r²SCAN", "program": "dft", "known_error": "In our tests on 74 crystals, 83 quadrupole couplings of various elements lay typically 10% from the measured ones, and within 25% four times in five, though small ones can be far off."}, "notes": ["The gradients are for atoms at rest. Vzz is the tensor's principal value of largest size. A site's number counts its element's sites in the structure's order.", "The remaining notes are on the crystal's structure and ground state.", "r²SCAN puts Cu's and Ag's filled d levels too high, so such a compound's gap is typically 1 to 2 eV too narrow, and can close."], "caution": "The crystal's structure or ground state is in some doubt; see the notes after the results.", "values": {"sites": {"Ag": {"Vzz_1e21_V_per_m2": 4.26, "asymmetry": 0.4, "Vzz_axis": "along b (towards a neighbouring F)"}, "Y": {"Vzz_1e21_V_per_m2": 13.5, "asymmetry": 0.36}, "F1": {"Vzz_1e21_V_per_m2": -2.67, "asymmetry": 0.22}, "F2": {"Vzz_1e21_V_per_m2": -3.09, "asymmetry": 0.3}}}, "structure": {"cell": {"a": 7.475, "b": 7.699, "c": 3.585}, "sites": [["Ag", "2a", 0, 0, 0], ["Y", "2c", 0.5, 0, 0.5], ["F", "4h", 0.2151, 0, 0.5], ["F", "4i", 0, 0.329, 0]], "relaxed_in": "r²SCAN", "starting_structure": "a calculated one from the Alexandria database"}, "ground_state": {"method": "r²SCAN", "program": "dft", "energy_above_hull_meV_per_atom": 161, "magnetic_order": "none"}, "notes_on_the_results": {"notes": ["By Löwdin's projections, Ag's d orbitals hold 9.98 electrons, and dxy + dx²−y² − (dxz + dyz)/2 − dz² is 0.00, with z along the axis of Vzz. These counts move charge from anions to cations, so they compare only between sites with like neighbours, and to about 0.03 electron. A positive imbalance makes Vzz more positive, but uneven p orbitals, which aren't counted, often outweigh it.", "The remaining notes are on the crystal's structure and ground state.", "The crystal lies 161 meV per atom above another structure of this formula, one built by analogy with a form of KGdF₄, in space group Pnma."]}, "run_times": {"this_property": ["r²SCAN single point with electric field gradients (6 atoms, 350 k-points): 11 s on 4 vCPUs (Intel Xeon).", "r²SCAN single point (6 atoms, 350 k-points): 11 s on 4 vCPUs (Intel Xeon).", "Together these used 88 vCPU-seconds."]}}